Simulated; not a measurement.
{"film": "amorphous In–Ga oxide (In:Ga = 1:1)", "defect": "one H in an oxygen vacancy", "method": "Plane-wave PAW DFT in VASP 6.6.1, with the potentials In_d, Ga_d_GW, Zn, O and H, at 450 eV, in a periodic amorphous cell of about 72 metal atoms, made self-consistent at the one k-point (¼, ¼, ¼). Each run begins with a rough one in PBEsol, which in a charged cell gives a BRMIX warning, as it starts from neutral atoms. Every run is a single point at a structure that r²SCAN relaxed in our DFT code, in a cell that a learned potential had quenched. A defect's structure is a minimum from a search about one site. It needn't be the lowest there, nor its charge the stable one. The cell has one defect for about 100 O, and a uniform background cancels any charge. Its O are matched to the perfect film's by the least movement, which also names any vacant site, and a distance from the defect is from the nearest of that site and its H. r²SCAN and LAK are meta-GGAs, and HSE06 is a screened hybrid. A quadrupole coupling, as NMR sees it, is C_Q = eQV_zz/h, where V_zz is the largest principal value in size of the electric field gradient at the nucleus, with the atoms at rest and no spin. η is that tensor's asymmetry, from 0 to 1, and near 1 the sign of C_Q means little. Q is 2.85783 for ²H, −25.58 for ¹⁷O, 772 for ¹¹⁵In, 107 for ⁷¹Ga and 122 for ⁶⁷Zn, in mb (Pyykkö, Mol. Phys. 116, 1328, 2018), the last good to 8%. The cores are frozen, so their polarisation is left out. The atoms described are any H, any hydroxyl's O, the nearest metal to any H on metal and, where electrons are trapped, the nearby metal or pair of metals whose spheres gain most s electrons in r²SCAN. Beside an H, those must also match the metals that hold the electrons in our DFT code. If that leaves no O or no metal, the most changed one is added, which is that within 4 Å whose 1s level the defect moves most, up or down. In, Ga and Zn count as bonded to O within 2.65, 2.35 and 2.5 Å, and to H within 2.45, 2.2 and 2.25, and H to O within 1.3.", "film's_making": "The film is modelled by 8 cubic, periodic and stoichiometric cells of 180 atoms, with no surface and no hydrogen of their own. A learned potential cooled each from a melt, at 10 K/ps from 1,900 to 700 K, at no pressure. r²SCAN relaxed the cells to zero pressure, though a cube keeps a shear stress of about 1 GPa, and aged them: it put a vacancy (neutral, and +2) or a proton at each O, or a hydride beside each metal atom, relaxed, undid that and relaxed again, and kept any form that was over 0.04 eV lower with no O–O or metal–metal bond. A wider search can still find lower ones. A sputtered or ALD film isn't made so, and its structure may differ.", "known_errors": "Against PySCF's r²SCAN with all electrons in 11 small molecules, the gradients at In, Ga and Zn were on average 10 to 12% too small with the usual potentials, and 2 to 4% with semicore ones, which free the next s and p shells. With either they were about 4% too small at O, and 3% too large at H. In four cells of amorphous InGaZnO₄, semicore potentials raised In's by 10%, Ga's by 9% and Zn's by 4%. No value here is corrected for that. In five defects' cells with the usual potentials, a cutoff of 600 eV or four k-points moved an element's in r²SCAN by under 1% on average. No larger cell was tried, and no second code has repeated a film.", "lab_check": "Against seven measured couplings of Zn, Ga and O in crystalline oxides and hydroxides, r²SCAN's median miss was 20%, which misses our bar of 15%, LAK's 20% and HSE06's 18%. r²SCAN's were 20 to 26% too small at three Ga, 43% at the one Zn, and up to 17% too large at three O. With semicore potentials, which we tried afterwards, its median miss was 18%. We found none at In or H, or in a film.", "series": "Quadrupole couplings: single H atoms in oxygen vacancies in amorphous In–Ga oxide (In:Ga = 1:1)", "cell": {"name": "cell 6, site 109", "atoms_with_no_defect": "In36 Ga36 O108", "side_Å": 13.23, "film's_density_g/cm³": 6.02}, "charge": "−1", "hydrogen_is": "H on metal", "metals_about_the_vacant_site_in_the_perfect_film": "InGa2", "atoms_within_4_Å_of_the_defect_or_described_below,_by_their_numbers_in_this_cell,_xyz_in_Å": "the vacant site: 1.04 0.07 -0.75; H 179: 0.00 0.00 0.00; Ga 63: -0.25 1.51 0.28; Ga 48: 2.97 0.11 -0.39; O 120: 0.72 1.33 -2.52; In 12: 0.92 -0.79 -2.87; In 4: -2.01 -1.67 -0.30; O 128: 3.17 -0.45 -2.23; O 75: 2.78 -1.54 0.52; O 169: -0.33 1.82 2.06; In 31: 2.38 2.43 -1.54; O 89: -0.71 -1.97 -1.91; O 74: -1.66 2.17 -0.78; O 173: -2.59 -0.79 1.49; O 162: 0.69 3.15 -0.27; O 105: -0.19 -0.94 3.31; O 83: 2.44 0.15 2.45; In 14: -1.68 0.40 3.01; O 117: -3.56 -0.03 -0.88; O 93: 4.72 0.08 0.31; O 166: -0.33 -0.04 -4.41; Ga 56: -0.34 1.92 -3.93; O 144: 1.81 -2.57 -3.59", "about_this_form": ["Its H is bonded as at charge +1, and metals nearby trap the two further electrons. Except in Ga-rich films with no In, such forms nearly always lie over their site's form at +1 in HSE06, even with the Fermi level at the conduction edge.", "The film doesn't go back once this defect is undone, so its changes include a lasting rearrangement."], "nuclei": [{"nucleus": "²H of atom 179", "is": "an H on metal", "neighbours_(and_how_many_O_each_metal_has)": "Ga at 1.56 Å (3 O); nearest O at 2.77 and 2.84 Å", "C_Q_MHz": {"r²SCAN": 0.075, "LAK": 0.078, "HSE06": 0.076}, "η": {"r²SCAN": 0.09, "LAK": 0.09, "HSE06": 0.1}}, {"nucleus": "¹⁷O of atom 162", "is": "the most changed O within 4 Å", "neighbours_(and_how_many_O_each_metal_has)": "Ga at 1.90 Å (4 O), Ga at 1.97 Å (3 O), In at 2.13 Å (5 O), In at 2.24 Å (4 O)", "from_the_defect_Å": 3.14, "in_the_perfect_film": "Ga at 1.88 Å (4 O), In at 2.08 Å (5 O), In at 2.18 Å (5 O)", "moved_from_there_Å": 0.31, "in_the_perfect_film_in_r²SCAN": {"C_Q_MHz": 2.73, "η": 0.51}, "C_Q_MHz": {"r²SCAN": 2.27, "LAK": 2.19, "HSE06": 2.32}, "η": {"r²SCAN": 0.37, "LAK": 0.33, "HSE06": 0.42}}, {"nucleus": "⁷¹Ga of atom 63", "is": "the nearest metal to an H on metal", "neighbours": "O at 1.81, 1.88 and 1.97 Å; H at 1.56 Å; nearest metal Ga at 2.77 Å", "from_the_defect_Å": 1.56, "in_the_perfect_film": "O at 1.85, 1.85, 1.89 and 1.90 Å; nearest metal Ga at 3.00 Å", "moved_from_there_Å": 0.47, "in_the_perfect_film_in_r²SCAN": {"C_Q_MHz": -14.5, "η": 0.71}, "C_Q_MHz": {"r²SCAN": 33.8, "LAK": 33.8, "HSE06": 34.5}, "η": {"r²SCAN": 0.61, "LAK": 0.6, "HSE06": 0.6}}, {"nucleus": "¹¹⁵In of atom 31", "is": "a metal with a share of the trapped electrons", "neighbours": "O at 2.09, 2.22, 2.24 and 2.27 Å; nearest metal Ga at 2.66 Å", "from_the_defect_Å": 2.82, "in_the_perfect_film": "O at 2.06, 2.07, 2.11, 2.17 and 2.18 Å; nearest metal Ga at 2.94 Å", "moved_from_there_Å": 1.28, "s_electrons_gained_in_r²SCAN": 0.1, "in_the_perfect_film_in_r²SCAN": {"C_Q_MHz": 422, "η": 0.16}, "C_Q_MHz": {"r²SCAN": -211, "LAK": -219, "HSE06": -227}, "η": {"r²SCAN": 0.26, "LAK": 0.27, "HSE06": 0.26}}, {"nucleus": "⁷¹Ga of atom 48", "is": "a metal with a share of the trapped electrons", "neighbours": "O at 1.89, 1.90 and 1.94 Å; nearest metal In at 2.66 Å", "from_the_defect_Å": 1.97, "in_the_perfect_film": "O at 1.83, 1.83, 1.85 and 1.88 Å; nearest metal Ga at 2.75 Å", "moved_from_there_Å": 0.38, "s_electrons_gained_in_r²SCAN": 0.1, "in_the_perfect_film_in_r²SCAN": {"C_Q_MHz": 26.3, "η": 0.59}, "C_Q_MHz": {"r²SCAN": -24.3, "LAK": -26.0, "HSE06": -25.3}, "η": {"r²SCAN": 0.34, "LAK": 0.32, "HSE06": 0.34}}], "other_atoms_within_4_Å": {"columns": "the atom (and its neighbours), its distance from the defect in Å, C_Q in MHz in the perfect film in r²SCAN, the same here in r²SCAN, LAK and HSE06, and η here in r²SCAN", "rows": ["O 120 (In2Ga) 2.20 5.34 4.63 4.30 4.83 0.58", "In 12 (6 O) 2.29 236 -225 -223 -238 0.65", "In 4 (5 O, was 4 O) 2.63 329 -306 -303 -327 0.34", "O 128 (In2Ga2) 2.65 -3.86 3.16 3.01 3.37 0.63", "O 75 (InGa2) 2.70 4.97 5.71 5.38 5.84 0.32", "O 169 (InGa2) 2.77 -6.01 -5.21 -4.95 -5.39 0.89", "O 89 (In3) 2.84 -3.90 5.76 5.25 6.13 0.58", "O 74 (InGa2) 2.84 5.54 4.93 4.54 5.16 0.35", "O 173 (In4, was In2Ga) 3.09 5.96 -2.85 -2.69 -2.95 0.47", "O 105 (In2Ga) 3.45 4.19 -4.42 -4.07 -4.61 0.76", "O 83 (Ga3) 3.46 3.97 4.22 4.02 4.33 0.53", "In 14 (6 O) 3.47 -241 -220 -219 -232 0.87", "O 117 (In3Ga, was In2Ga) 3.66 4.35 1.47 1.38 1.54 0.34", "O 93 (Ga3) 3.83 5.17 4.08 3.81 4.26 0.87", "O 166 (In2Ga2, was InGa2) 3.91 4.11 3.22 2.98 3.37 0.52", "Ga 56 (5 O, was 4 O) 3.93 -27.6 -21.3 -21.5 -22.3 0.59", "O 144 (In2Ga) 3.95 5.20 5.26 4.77 5.59 0.22"]}, "run_times": ["r²SCAN ground state, with core levels and field gradients, in VASP, 2 runs (180 atoms): 664 to 885 s each on 16 vCPUs (AMD EPYC).", "LAK ground state, with core levels and field gradients, in VASP (180 atoms): 755 s on 16 vCPUs (Intel Xeon).", "HSE06 ground state, with core levels and field gradients, in VASP (180 atoms): 1,995 s on 16 vCPUs (Intel Xeon)."]}